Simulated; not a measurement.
{"material": "amorphous SiO₂/largely crystalline HfO₂ with an oxide layer of 75% Mg and 25% Sr", "family": "dipole layers between amorphous silica and largely crystalline hafnia", "design": {"dopant": "Sr", "codopant": "Mg", "share": 75}, "added_cations_1e14_per_cm2": {"Mg": 5.44, "Sr": 1.81}, "method": "Learned potentials made this structure. NEP89 quenched the two films, and PET-MAD relaxed them, and then, with every mass set to 25 u, melted the middle of the stack at 5000 K, held it at 3200 K for 4.5 ps, cooled it to 1400 K in 9 ps and then to 100 K, and relaxed it. r²SCAN at 500 eV (PAW, Γ point, dipole correction) then relaxed it for up to 12 steps, towards 0.12 eV/Å. Atoms tagged 0 stayed where the potentials put them, and those tagged 2 moved as one body. The undoped stacks' and crystalline oxides' values were calculated beforehand in the DFT code, with the same PAW files. A threshold shift is the vacuum step of a blank, which is the same stack with a layer of HfO₂, less this stack's.", "check_against_measurements": "This method missed its check: for six elements, differences between mean shifts were 0.32 V off, where 0.25 was allowed and predicting no change gives 0.44. That supports a large change's direction, and not its size. The other quantities are unchecked. Measured with Sr alone, in other stacks: the most negative of five caps of unknown dose (Kirsch et al., Applied Physics Letters, 2008), whose shifts were 0.25 to 0.6 V in size (Sivasubramani et al., VLSI Symposium 2007).", "limits": "There is no silicon channel, gate metal or fixed charge, and the layer was put at the interface by hand. The potentials have no explicit long-range electrostatics. PET-MAD's energies favour large dipoles more than r²SCAN's do, so it probably exaggerates differences between layers. The slab's free faces can set its gap. The melt's height is fixed by an assumed volume for each oxide, which the added thickness mostly repeats.", "note": "This is one small glass. Its step scatters from glass to glass by 0.6 to 1.2 V, depending on the layer, so only the mean of many is a prediction. A state's shares are as the DFT code divides it among the atoms, and another division would give other shares.", "zero_of_the_shifts": "The blank only adds HfO₂ to HfO₂, which should shift nothing, yet its vacuum step lies 0.26 ± 0.05 V from that of the stack with no layer, for an unknown cause. So the zero of these shifts is unsure by about that much, and those from the blank were mostly more negative than the measured ones.", "threshold_shift_of_all_cells_V": {"mean": -0.595, "standard_error": 0.08, "cells": 128, "mean_from_the_stack_with_no_layer": -0.33}, "r2SCAN": {"vacuum_step_hafnia_less_silica_eV": -2.079, "slab_gap_eV": 3.414, "highest_filled_state_shares": {"O": 0.94, "Si": 0.05, "Hf": 0.0, "Mg": 0.01, "Sr": 0.01}, "lowest_empty_state_shares": {"O": 0.48, "Si": 0.01, "Hf": 0.46, "Mg": 0.04, "Sr": 0.01}, "threshold_shift_V": 0.578, "largest_force_left_eV_per_angstrom": 0.074, "dopants": {"Mg": {"effective_coordination_number": 4.5, "oxygen_bond_angstrom": 2.045, "share_of_its_oxygens_on_Si": 0.67, "share_of_its_oxygens_on_Hf": 0.46}, "Sr": {"effective_coordination_number": 4.47, "oxygen_bond_angstrom": 2.478, "share_of_its_oxygens_on_Si": 0.73, "share_of_its_oxygens_on_Hf": 0.36}}, "Si_O_Si_bridges": 41, "oxygens_on_one_Si": 14, "O_O_bonds": 0}, "structure_from_the_learned_potentials": {"cell_angstrom": [10.5, 10.5, 28.0], "elements": "O Si O O O O Si O O O Si O O O Si O O Si O Si O Si O O O Si O Si Si O Si Si O O O O Si O O O O O Si O O O O O Si Si Si Si O O O O O O O O Si O O Si Si Si O O Si O Si O O Hf O Hf Hf Hf Hf O Hf O Hf Hf O O Hf O Hf O Hf O Hf O O Hf O O O Hf O Hf O O O O O O O O O O Hf O O O O O O O O O O O Hf Hf Hf O Hf O O Hf O O O O Hf O Hf O Hf O O O Mg O Mg Mg O O Sr O O Mg Mg O O Sr O Mg", "tags": "0101000010011010010001010111010000100011110111101101010110111110100100111122112212211212121122221111122122211221212221111222122111121211122221211111111111111111", "positions_angstrom": [[2.121, 7.28, 5.067], [6.675, 9.351, 9.632], [10.264, 1.556, 7.802], [7.229, 2.576, 14.451], [2.691, 8.242, 7.557], [8.355, 8.876, 6.622], [4.831, 10.38, 5.951], [0.05, 10.174, 5.842], [6.628, 1.759, 11.968], [6.27, 8.581, 8.19], [0.687, 0.964, 6.579], [1.554, 6.623, 12.315], [1.078, 2.408, 9.945], [10.127, 7.461, 5.438], [1.37, 7.772, 11.204], [0.096, 8.623, 7.854], [5.405, 4.219, 6.217], [5.723, 4.71, 9.801], [1.073, 3.748, 7.407], [0.381, 2.865, 8.562], [3.674, 9.359, 5.373], [8.67, 4.206, 10.088], [3.021, 3.514, 5.544], [8.274, 9.244, 10.15], [0.8, 4.905, 5.084], [6.63, 2.977, 13.022], [7.238, 4.367, 12.5], [2.47, 10.472, 15.353], [0.868, 6.426, 5.651], [5.699, 3.062, 9.808], [1.425, 3.586, 5.832], [3.498, 0.993, 8.174], [4.831, 1.484, 5.477], [4.603, 10.494, 7.544], [6.562, 0.535, 9.559], [6.742, 6.724, 6.46], [9.913, 8.779, 6.392], [4.023, 2.496, 7.776], [3.343, 0.547, 9.709], [2.787, 3.956, 12.993], [8.581, 9.534, 12.878], [9.392, 5.026, 11.321], [6.857, 8.356, 6.704], [4.743, 5.066, 11.098], [4.174, 6.216, 13.465], [9.776, 4.028, 8.947], [7.32, 5.079, 9.835], [1.055, 6.288, 7.27], [4.178, 4.827, 12.652], [8.511, 5.366, 12.71], [1.317, 7.613, 8.16], [9.239, 9.625, 11.408], [0.813, 2.128, 5.429], [10.065, 0.507, 11.115], [2.126, 0.716, 7.321], [2.53, 8.924, 11.278], [2.059, 0.987, 11.878], [6.137, 9.443, 5.708], [8.22, 2.641, 10.256], [1.382, 7.208, 9.701], [3.182, 10.415, 11.21], [0.254, 2.733, 12.513], [5.049, 3.411, 13.19], [5.452, 5.758, 6.831], [6.76, 1.926, 10.334], [3.242, 7.932, 6.039], [4.287, 6.706, 6.224], [5.731, 8.711, 10.71], [4.372, 2.923, 6.233], [5.309, 5.519, 8.437], [0.649, 1.69, 11.378], [10.426, 8.445, 11.603], [6.207, 9.718, 17.304], [7.888, 5.817, 17.719], [2.582, 3.402, 20.912], [4.332, 4.816, 21.397], [4.555, 5.568, 17.415], [9.605, 3.263, 18.795], [4.332, 10.063, 21.411], [6.086, 5.928, 21.117], [6.059, 8.378, 18.728], [9.581, 3.398, 20.915], [0.832, 4.813, 21.397], [2.611, 8.682, 18.762], [9.516, 4.563, 17.149], [2.582, 0.676, 21.115], [9.665, 8.362, 18.677], [4.331, 8.689, 22.883], [0.653, 0.692, 17.526], [7.828, 3.44, 22.87], [2.683, 3.458, 15.474], [4.406, 4.632, 19.177], [9.583, 2.147, 22.499], [2.581, 8.65, 20.927], [4.328, 3.444, 22.868], [0.833, 10.061, 21.411], [7.81, 2.019, 19.126], [7.874, 7.305, 19.088], [0.776, 2.021, 19.094], [0.548, 6.009, 16.508], [4.368, 9.746, 19.28], [7.834, 4.814, 21.401], [0.832, 6.248, 22.928], [7.809, 9.782, 19.31], [4.333, 1.005, 22.928], [6.079, 3.403, 20.913], [6.08, 8.651, 20.928], [0.761, 4.551, 19.287], [7.933, 4.573, 19.317], [0.833, 1.003, 22.929], [0.835, 3.442, 22.868], [9.455, 1.831, 17.182], [2.582, 7.394, 22.506], [4.161, 2.157, 18.778], [7.838, 6.247, 22.931], [9.582, 0.67, 21.12], [6.084, 0.676, 21.117], [1.09, 7.452, 18.101], [9.503, 9.842, 17.36], [1.084, 4.456, 15.092], [0.852, 9.802, 19.187], [9.583, 5.926, 21.113], [9.58, 8.647, 20.926], [4.332, 6.249, 22.927], [6.013, 3.023, 18.872], [7.831, 10.061, 21.413], [6.082, 2.151, 22.498], [1.964, 2.402, 17.003], [2.396, 3.367, 18.781], [2.949, 9.178, 14.575], [0.898, 0.396, 15.482], [2.583, 2.152, 22.497], [6.153, 1.726, 17.174], [2.581, 5.928, 21.112], [4.454, 4.264, 15.768], [2.749, 10.192, 17.087], [7.797, 0.531, 17.746], [7.832, 1.002, 22.933], [9.584, 7.394, 22.506], [0.832, 8.689, 22.883], [6.084, 7.397, 22.508], [4.056, 7.35, 18.374], [7.828, 8.688, 22.884], [2.501, 4.986, 17.218], [0.819, 4.67, 12.889], [8.083, 6.879, 12.98], [9.674, 7.906, 13.579], [3.613, 1.872, 12.938], [9.33, 7.081, 17.048], [4.369, 0.196, 12.219], [6.079, 8.532, 12.897], [3.219, 1.425, 14.866], [6.174, 6.853, 17.214], [4.576, 0.512, 17.722], [2.496, 7.376, 13.923], [6.361, 4.351, 17.344], [9.495, 4.883, 13.862], [9.703, 2.632, 14.748], [0.694, 7.191, 14.948], [6.034, 3.122, 15.823]]}, "structure_after_r2SCAN": {"cell_angstrom": [10.5, 10.5, 28.0], "elements": "O Si O O O O Si O O O Si O O O Si O O Si O Si O Si O O O Si O Si Si O Si Si O O O O Si O O O O O Si O O O O O Si Si Si Si O O O O O O O O Si O O Si Si Si O O Si O Si O O Hf O Hf Hf Hf Hf O Hf O Hf Hf O O Hf O Hf O Hf O Hf O O Hf O O O Hf O Hf O O O O O O O O O O Hf O O O O O O O O O O O Hf Hf Hf O Hf O O Hf O O O O Hf O Hf O Hf O O O Mg O Mg Mg O O Sr O O Mg Mg O O Sr O Mg", "tags": "0101000010011010010001010111010000100011110111101101010110111110100100111122112212211212121122221111122122211221212221111222122111121211122221211111111111111111", "positions_angstrom": [[2.121, 7.28, 5.067], [6.678, 9.375, 9.601], [10.264, 1.556, 7.802], [7.279, 2.53, 14.31], [2.691, 8.242, 7.557], [8.355, 8.876, 6.622], [4.831, 10.38, 5.951], [0.05, 10.174, 5.842], [6.662, 1.742, 11.859], [6.27, 8.581, 8.19], [0.687, 0.964, 6.579], [1.56, 6.596, 12.249], [1.103, 2.405, 9.924], [10.127, 7.461, 5.438], [1.35, 7.773, 11.181], [0.096, 8.623, 7.854], [5.405, 4.219, 6.217], [5.755, 4.71, 9.766], [1.073, 3.748, 7.407], [0.381, 2.865, 8.562], [3.674, 9.359, 5.373], [8.7, 4.248, 10.056], [3.021, 3.514, 5.544], [8.262, 9.227, 10.158], [0.8, 4.905, 5.084], [6.686, 2.971, 12.895], [7.267, 4.388, 12.425], [2.487, 10.479, 15.122], [0.868, 6.426, 5.651], [5.747, 3.068, 9.74], [1.425, 3.586, 5.832], [3.498, 0.993, 8.174], [4.831, 1.484, 5.477], [4.603, 10.494, 7.544], [6.639, 0.556, 9.45], [6.742, 6.724, 6.46], [9.913, 8.779, 6.392], [4.023, 2.496, 7.776], [3.335, 0.542, 9.702], [2.826, 3.904, 12.88], [8.596, 9.608, 12.865], [9.41, 5.091, 11.284], [6.857, 8.356, 6.704], [4.775, 5.054, 11.057], [4.162, 6.17, 13.429], [9.812, 4.063, 8.933], [7.344, 5.104, 9.797], [1.055, 6.288, 7.27], [4.209, 4.804, 12.591], [8.493, 5.453, 12.645], [1.317, 7.613, 8.16], [9.242, 9.639, 11.389], [0.813, 2.128, 5.429], [10.079, 0.501, 11.054], [2.126, 0.716, 7.321], [2.518, 8.911, 11.272], [2.056, 0.97, 11.86], [6.137, 9.443, 5.708], [8.268, 2.676, 10.217], [1.356, 7.2, 9.692], [3.18, 10.393, 11.188], [0.247, 2.762, 12.43], [5.106, 3.394, 13.108], [5.452, 5.758, 6.831], [6.819, 1.937, 10.233], [3.242, 7.932, 6.039], [4.287, 6.706, 6.224], [5.685, 8.813, 10.674], [4.372, 2.923, 6.233], [5.309, 5.519, 8.437], [0.659, 1.679, 11.338], [10.415, 8.446, 11.605], [6.187, 9.69, 16.984], [7.853, 5.807, 17.427], [2.546, 3.374, 20.609], [4.297, 4.789, 21.094], [4.522, 5.563, 17.135], [9.564, 3.236, 18.506], [4.296, 10.036, 21.108], [6.051, 5.901, 20.814], [6.019, 8.367, 18.414], [9.545, 3.371, 20.613], [0.796, 4.786, 21.094], [2.569, 8.673, 18.478], [9.482, 4.533, 16.872], [2.546, 0.649, 20.812], [9.622, 8.349, 18.381], [4.295, 8.662, 22.58], [0.62, 0.668, 17.244], [7.793, 3.413, 22.567], [2.649, 3.464, 15.209], [4.402, 4.637, 18.894], [9.547, 2.12, 22.196], [2.546, 8.622, 20.624], [4.293, 3.417, 22.565], [0.798, 10.034, 21.108], [7.767, 1.995, 18.834], [7.836, 7.286, 18.795], [0.743, 1.994, 18.82], [0.529, 5.993, 16.284], [4.346, 9.733, 18.984], [7.798, 4.786, 21.098], [0.796, 6.22, 22.625], [7.768, 9.763, 19.002], [4.297, 0.978, 22.625], [6.044, 3.376, 20.61], [6.044, 8.624, 20.625], [0.715, 4.539, 18.987], [7.892, 4.553, 19.019], [0.797, 0.976, 22.626], [0.799, 3.415, 22.565], [9.42, 1.804, 16.92], [2.547, 7.367, 22.204], [4.111, 2.166, 18.459], [7.802, 6.22, 22.628], [9.546, 0.643, 20.817], [6.049, 0.649, 20.814], [1.041, 7.428, 17.885], [9.469, 9.817, 17.053], [1.085, 4.51, 14.848], [0.806, 9.788, 18.899], [9.548, 5.899, 20.81], [9.545, 8.62, 20.623], [4.297, 6.222, 22.624], [5.982, 3.017, 18.571], [7.795, 10.034, 21.11], [6.047, 2.124, 22.195], [1.846, 2.423, 16.711], [2.347, 3.354, 18.479], [3.024, 9.183, 14.389], [0.91, 0.384, 15.2], [2.548, 2.125, 22.194], [6.108, 1.699, 16.907], [2.545, 5.901, 20.809], [4.407, 4.23, 15.551], [2.702, 10.194, 16.852], [7.766, 0.517, 17.45], [7.797, 0.975, 22.63], [9.548, 7.367, 22.204], [0.797, 8.662, 22.58], [6.048, 7.37, 22.206], [4.008, 7.36, 18.046], [7.792, 8.661, 22.581], [2.47, 4.992, 16.966], [0.789, 4.718, 12.746], [8.043, 6.958, 12.9], [9.66, 7.957, 13.567], [3.66, 1.896, 12.798], [9.296, 7.07, 16.759], [4.386, 0.206, 12.17], [6.11, 8.757, 12.861], [3.274, 1.42, 14.713], [6.143, 6.845, 16.933], [4.542, 0.503, 17.43], [2.546, 7.375, 13.803], [6.339, 4.339, 17.048], [9.47, 5.007, 13.814], [9.699, 2.718, 14.628], [0.756, 7.267, 14.828], [5.963, 3.083, 15.56]]}, "run_times": ["melt and quench of 2 cells with the learned potential PET-MAD, 64 runs (160 atoms): 2,382 to 5,599 s each on 4 vCPUs (AMD EPYC, Intel Xeon).", "r²SCAN relaxation, 128 runs (160 atoms): 110 to 929 s each on 16 vCPUs (AMD EPYC, Intel Xeon).", "HSE06 single point, 4 runs (160 atoms): 426 to 671 s each on 16 vCPUs (AMD EPYC)."]}